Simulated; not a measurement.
{"formula": "MnRuAs", "space_group": "P-62m", "property": "orbital make-up of the electronic states", "method": {"name": "r²SCAN, with Löwdin's projections of the states", "program": "our DFT code", "known_error": "In our tests on 61 crystals, our DFT code and VASP agreed within 0.05 eV on a centre and 1 point on a share nine times in ten, but another choice of orbitals often changes a share by 10 to 60% of itself, and typically moves a centre by 0.1 eV, or by 0.3 for an early metal's d and 0.7 for a metal's p."}, "notes": ["Our DFT code projects the states on free atoms' orbitals, made orthogonal by Löwdin's method, and our own script averages over energy, so counts and shares are approximate.", "A shell's centre is the mean energy of the middle 80% of its filled states, over all its element's atoms, and its marks are the means around their 10% and 90% points. Its count includes its share of the bonds, so a formally empty shell has one too.", "Energies are from the Fermi level, and states are counted down to −12 eV, or −17 for As 4s and As 4p. A shell may have gaps between its marks, so its centre is a mean and needn't be a level. Weight in a distant band can pull a mark far out, and the centre too.", "Densities of states are of both spins, and are converged to about 5%, except beside narrow peaks and in dips. Those at the Fermi level are averaged over about 0.1 eV, so beside a steep edge they take in its tail.", "The rest of the states lies in shells that aren't named, such as most elements' outer s, or in no orbital, as between the atoms. Most metals' empty p shells aren't projected on, so their neighbours' counts and shares take in part of that weight.", "The remaining notes are on the crystal's structure and ground state.", "r²SCAN can give a metal moments that are too large, or that the real one lacks, and can choose the wrong order.", "r²SCAN's large moments on Mn made several metals' volumes over 5% too large in our tests."], "caution": "The crystal's structure or ground state is in some doubt; see the notes after the results.", "structure": {"cell": {"a": 6.517, "c": 3.611}, "sites": [["Mn", "3f", 0.4032, 0, 0], ["Ru", "3g", 0.743, 0, 0.5], ["As", "1a", 0, 0, 0], ["As", "2d", "1/3", "2/3", 0.5]], "relaxed_in": "r²SCAN", "starting_structure": "a measured one from the Crystallography Open Database"}, "values": {"filled_shells": {"Mn 3d": {"electrons_per_atom": 5.5, "centre_eV": -3.4, "lower_mark_eV": -5.1, "upper_mark_eV": -1.6}, "Ru 4d": {"electrons_per_atom": 7.5, "centre_eV": -2.71, "lower_mark_eV": -5.7, "upper_mark_eV": -0.9}, "As 4s": {"electrons_per_atom": 1.6, "centre_eV": -12.79, "lower_mark_eV": -13.5, "upper_mark_eV": -8.6}, "As 4p": {"electrons_per_atom": 3.7, "centre_eV": -5.18, "lower_mark_eV": -7.0, "upper_mark_eV": -1.9}}, "states_at_the_fermi_level_per_eV_per_atom": 0.2, "mean_states_per_eV_per_atom_in_ranges_from_the_fermi_level": {"−1.5 to 0 eV": 0.62, "−0.3 to 0 eV": 0.24, "0 to 0.3 eV": 0.31, "0 to 1.5 eV": 0.59}, "shares_at_the_fermi_level_percent": {"Ru 4d": 52, "Mn 3d": 26, "As 4p": 13, "As 4s": 2, "the rest": 8}, "states_at_the_fermi_level_per_eV_per_atom_of_its_element": {"Mn 3d": 0.16, "Ru 4d": 0.31, "As 4s": 0.013, "As 4p": 0.077}}, "ground_state": {"method": "r²SCAN", "program": "our DFT code", "energy_above_hull_meV_per_atom": 0, "magnetic_order": "ferromagnetic"}, "notes_on_the_results": {"notes": ["Within 1.5 eV of the Fermi level the density of states, per eV and atom and averaged over about 0.1 eV, is highest (1.06) at +0.65 eV. It stays above half of that from +0.38 to +0.83 eV. Within 1.5 eV of the Fermi level it is lowest (0.20) at −0.05 eV.", "The remaining notes are on the crystal's structure and ground state.", "Learned potentials relaxed some other structures of this formula and put them higher, and DFT didn't calculate them, so one may still be lower."]}, "run_times": {"this_property": ["Our DFT code, r²SCAN single point with density of states (9 atoms, 490 k-points, 2,592-point k-mesh for the density of states, spin-polarised): 43 s on 16 vCPUs (AMD EPYC)."]}}